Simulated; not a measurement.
{"formula": "Zr4InC2As", "space_group": "P-6m2", "property": "optical response and colour of a metal", "method": {"name": "r²SCAN", "program": "dft", "known_error": "In our tests on 21 metals, its reflectance near 633 nm missed the measured one by 4 percentage points in the median, but by 19 to 28 in copper, TiN and AuAl₂, and in an earlier test by 38 in VN."}, "notes": ["The spectrum is that of independent particles, without local fields or spin–orbit coupling. The free electrons' damping isn't calculated, but taken as 0.1 eV. The transitions between bands are smeared by 0.1 eV, and their lifetimes, which would smooth peaks and dips, are left out.", "A reflectance is a flat surface's at normal incidence, and the colour is that of its mirror reflection in daylight. They and ε are means over polarisations. The film is free-standing and has that mean ε, and the sunlight is AM1.5G. The sphere is far smaller than the wavelength, and a value for a range is a mean over photon energy. The dip is the lowest clear local minimum from 390 to 750 nm, and its place is only rough.", "The lowest plasmon is taken as the first energy at which ε₁ rises through zero with an ε₂ under 2, or under 5 if that zero is sharp. The strongest peak of energy loss can lie far higher. Over 8 eV ε₁ often grazes zero, so the plasmon can be many eV wide, and another zero could have counted. Its energy hasn't been tested against measurement."], "structure": {"cell": {"a": 3.419, "c": 13.814}, "sites": [["Zr", "2g", 0, 0, 0.3609], ["Zr", "2h", "1/3", "2/3", 0.1804], ["In", "1a", 0, 0, 0], ["C", "2i", "2/3", "1/3", 0.2684], ["As", "1d", "1/3", "2/3", 0.5]], "relaxed_in": "r²SCAN", "starting_structure": "a calculated one from the Open Quantum Materials Database"}, "values": {"unscreened_plasma_energy_of_free_electrons_eV": 3.95, "least_unscreened_plasma_energy_over_polarisations_eV": 1.89, "polarisation_of_plasmon_and_onset": "across c", "lowest_plasmon_eV": 18.3, "interband_onset_eV": null, "reflectance_percent": {"450 nm": 41, "550 nm": 45, "633 nm": 48, "650 nm": 48}, "permittivity_at_633_nm": {"ε1": 4.9, "ε2": 18}, "dip_in_reflectance": {"wavelength_nm": 390, "reflectance_percent": 40}, "interband_ε2": {"0.5 eV": 23, "0.75 eV": 22, "1 eV": 17, "1.25 eV": 17, "1.5 eV": 19, "2 eV": 17, "3 eV": 12, "5 eV": 9.1}, "colour_CIELAB": {"L*": 73, "a*": 2, "b*": 5, "C*": 5}, "sunlight_absorbed_by_an_opaque_piece_percent": 49, "daylight_through_a_10_nm_film_percent": 29, "width_of_hyperbolic_range_eV": 0.0, "absorption_of_a_small_sphere_in_water_um2_per_um3": {"400 to 700 nm": 15, "700 to 1350 nm": 6.0}, "mean_interband_ε2_from_800_to_2500_nm": 19}, "ground_state": {"method": "r²SCAN", "program": "dft", "energy_above_hull_meV_per_atom": 48, "magnetic_order": "none"}, "notes_on_the_results": {"notes": ["The free electrons' plasma energy is 3.95 eV (4.7 across c and 1.9 along c). The plasmon is given for light polarised across c, where the crystal conducts best. That polarisation's ε₁ first rises through zero at 1.31 eV, but with an ε₂ of 18 that is too damped to count as a plasmon. The lowest zero that is sharp, or has little loss, is the plasmon at 18.30 eV.", "For light polarised across c, the ε₂ of the transitions between bands is already over 1 at 0.3 eV, the lowest energy that is looked at, so no onset is given. A clear window, in which it stays under 1 just above the plasmon, is looked for only where the plasmon lies under 5 eV.", "At 633 nm, depending on the polarisation, it reflects 47% across c and 52% along c, a contrast of 6 points by the unrounded values.", "The absorption of a small sphere of it in water has no strong, clear peak between 0.5 and 5 eV, but rises to 52 μm² per μm³ by 5 eV. The sphere's plasmon needs ε₁ near −3.5 and a small ε₂.", "From 0.40 eV to 1.30 eV, ε₁ is negative for one polarisation and positive for another, and that is the widest of several such stretches. But to count as hyperbolic it has to be larger in size than ε₂ in both, and no such range is 0.05 eV wide. Within that stretch it comes nearest at 0.65 eV, where ε is −28 + 34i across c and 12 + 15i along c."]}, "run_times": {"this_property": ["r²SCAN single point with independent-particle optics (8 atoms, 676 k-points, 105 bands, k·p interpolation between the k-points): 64 s on 4 vCPUs (AMD EPYC)."]}}